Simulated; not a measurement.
{"defect": "a vacancy of Si", "place": "2.1 Å into the 4H-SiC from interface 2, 4H-SiC(1-100) under SiO₂", "stack": "SiO₂ on 4H-SiC(1-100)", "series": ["the Si vacancy in a stack of SiO₂ on 4H-SiC(1-100), by its depth at interface 2, 4H-SiC(1-100) under SiO₂"], "model": "The clean cell has 265 atoms and is 12.3 × 10.1 Å in the plane. It repeats 13 Å of 4H-SiC and 12 Å of amorphous SiO₂, with no vacuum. In the plane the 4H-SiC has r²SCAN's lattice constant (a = 3.078 Å). The film is one small, fully bonded network of about 2.2 g/cm³, which stands in for the glass. Interface 1 has seven Si–O, four C–Si and three C–O bonds to the film. Interface 2 has seven Si–O, five C–Si and two C–O bonds to the film. The cell is one of 48 networks that were annealed by switching bonds under a model of springs, with four H atoms on chosen sorts of site. The learned potential PET-MAD relaxed the lowest, and r²SCAN chose among eight for a low energy, a clean gap, a small field in the channel and a usual density. The cell was aged until 47 anneals and pushes with PET-MAD proposed nothing that r²SCAN put 0.01 eV lower. r²SCAN then relaxed its atoms and its period. A real interface has many local structures, and this is only one.", "method": "Plane-wave PAW DFT in our DFT code, with waves that fade out about a cutoff of 510 eV and end at 561, the one k-point (¼, ¼, ¼) and 0.01 eV of Gaussian smearing. The meta-GGA r²SCAN and the screened hybrid HSE06 each relaxed all the atoms, at a fixed lattice. The learned potential PET-MAD, which knows no charge, relaxed 84 starts near this site and proposed 26 forms. Rough neutral single points, and then the relaxed states' orbitals, suggested which charges could be stable with the Fermi level between about -0.2 and 3.4 eV on HSE06's scale below. No charge past ±4 was tried, nor past ±2 in a cell that differs from the clean one only by an O atom or an added H. r²SCAN relaxed the likeliest forms, and some that were built by rule, with the charge +4, +2, +1, 0, −1, −2, −3 or −4. In each charge that it held, it also relaxed any new form among the lowest two that another learned potential found from those forms and 32 or more distortions. That search had two rounds, whose starts and forms are counted together, repeats included. The second had more and other distortions, and handed up to twice as many forms to r²SCAN. HSE06 relaxed the lowest of them and further starts, with the charge +2, +1, 0, −1, −2, −3 or −4. Each charge's lowest state was then solved again, in every functional, with a free spin and a search for lower electronic states. A charge counts only if it stays at the defect. Its periodic images are removed by this study's own solution of Komsa and Pasquarello's model, with a Gaussian charge and a fitted dipole between layers of calculated permittivity, lined up at the far atoms. As a check, HSE06 relaxed each state again in a cell of twice the area, without that search. A layer's band edges are calculated apart, in the same functional on a k-mesh, and lined up by the potential at its inner atoms. They are the bulk material's, and lack a thin layer's confinement, though a monolayer's are those of the lone sheet. A crystal's have r²SCAN's shift from spin–orbit coupling, which nothing else has, and a glass's lie in the tails of its bands. No energy has vibrations or temperature.", "known_errors": "Against 10 measured levels of dangling bonds at Si and SiC under SiO₂, HSE06 was 0.58 eV off on average (28% of the gap). That failed our check, as it did no better between like cases than predicting no change. On Si its +1/0 levels were on average 0.31 eV too low (28%), and its 0/−1 levels 0.13 eV too high (12%). On SiC those of a C adatom over a second-layer C, which may not be the measured centre, were 2.01 eV too high (62%). On the hollow site, which was tried afterwards, its +1/0 level was 0.43 eV too low (13%), and its 0/−1 level 0.92 eV too high (28%). Against 46 measured levels of main-group defects in bulk crystals, placed in the middle of such stacks' channels, HSE06 gave a value for 43, and was 0.13 eV off on average (7% of the gap). That missed our marks, but beat predicting no change between like cases. Against 24 measured levels of transition metals placed likewise, HSE06 was 0.18 eV off on average (13% of the gap). That passed our check. Against 9 measured levels in insulators, which are less surely assigned, HSE06 gave a value for 7, and was 0.54 eV off on average (8% of the insulator's calculated gap), mostly too low. That missed our marks, but beat predicting no change between like cases. Against 36 measured valence offsets at insulators, HSE06 was 0.73 eV off on average (36% of their size), mostly too low. That missed our marks, but beat predicting no change between like cases. HSE06's isotropic hyperfine couplings were a median of 22% from 9 measured ones. That missed our marks, but beat predicting no change between like cases. A 4×4 k-mesh moved r²SCAN's formation energies of seven defects by up to 0.03 eV (about 1%) in a stack on Si that is 12 Å wide, and a Si vacancy's by 0.18 eV (about 5%) in one of 11 Å. The search for forms had one round unless the method says two, and it can miss a lower one, above all in a glass. After one round, a harder search put some charge over 0.1 eV lower in r²SCAN in 18 of 70 random defects, by 0.55 eV on average (19% of those formation energies) and up to 1.3. After two, a third round did so in 8 of 50 others, by 0.47 eV on average (23% of those formation energies) and up to 1.0. A state with fewer than two unpaired electrons had our DFT code's light search for lower electronic states, and its standard one lowered none of 180 such states. In 139 defects, VASP's r²SCAN levels on the same structures differed by 0.02 eV on average (0.8% of the first layer's HSE06 gap).", "notes": ["In HSE06's charge +2, +1 and 0 a neighbouring C has moved into the vacant site and left its own, which makes another defect. So a level between such a charge and another joins two different defects.", "In HSE06 these atoms have left their sites in the clean stack, by up to 2.9 Å: in charge +2, +1 and 0, O224. The energies and levels of such a charge include that rearrangement.", "At a level outside the gap of 4H-SiC, one of the two charges would in time give its carrier to those bands. It stays at the defect here, since this thin cell's gap is wider or its own atoms hold it."], "conventions": "Edges, levels and orbitals count from each functional's own valence edge of 4H-SiC, where that layer comes nearest to the defect. A formation energy has the Fermi level there, and exchanges atoms with Si. A solid element has its r²SCAN structure, a dense k-mesh, and no spin unless it's Cr, Mn, Fe, Co or Ni. Atoms keep their numbers in the clean stack. The near atoms' places count from the defect's centre, with z across the layers. Each is at its periodic image nearest that, so a bond may cross the cell's edge. An IAO charge is an atom's charge in our DFT code's intrinsic atomic orbitals. A distortion includes any shift of whole layers against each other, which so small a cell can exaggerate.", "the_site_in_the_clean_stack_in_HSE06": {"atoms": [{"atom": "Si29", "bonds_angstrom": ["C 1.864", "C 1.867", "C 1.879", "C 1.896"], "bond_angles_degrees": [107.8, 108.0, 109.5, 109.8, 110.8, 110.9], "iao_charge": 1.05}], "distances_between_its_neighbours_angstrom": [3.02, 3.04, 3.07, 3.07, 3.08, 3.1]}, "band_edges_eV": {"HSE06": {"4H-SiC": {"valence": 0.0, "conduction": 3.13}, "amorphous SiO₂": {"valence": -2.5, "conduction": 4.98}}, "HISS": {"4H-SiC": {"valence": 0.0, "conduction": 3.67}, "amorphous SiO₂": {"valence": -2.81, "conduction": 5.74}}, "TASK": {"4H-SiC": {"valence": 0.0, "conduction": 2.96}, "amorphous SiO₂": {"valence": -2.29, "conduction": 6.2}}, "r²SCAN": {"4H-SiC": {"valence": 0.0, "conduction": 2.6}, "amorphous SiO₂": {"valence": -2.07, "conduction": 4.29}}, "G₀W₀ from HSE06, in the bulk crystal, on HSE06's scale, with no like correction to the defect's levels": {"known_error": "G₀W₀'s edges aren't shown to be better than the hybrids'. It has no vertex terms or vibrations, its gap of Si is 1.41 eV, or 26% over the 1.12 measured at room temperature, and a start from r²SCAN made seven crystals' gaps 6 to 15% narrower.", "4H-SiC": {"valence": -0.68, "conduction": 3.01}}}, "lowest held charges as the Fermi level rises through the gap of 4H-SiC": {"HSE06": ["+2", "+1", "0", "−2"], "HISS": ["+2", "+1", "0", "−2", "−3"], "TASK": ["+2", "+1", "−1", "−2", "−3"], "r²SCAN": ["+2", "+1", "0", "−1", "−2"]}, "charge_transition_levels": [{"charges": "+2/+1", "eV": {"HSE06": 1.16, "HISS": 1.35, "TASK": 0.88, "r²SCAN": 0.77}, "against 4H-SiC": {"in the gap": ["HSE06", "HISS", "TASK", "r²SCAN"]}, "in_HSE06": {"both_charges_can_be_the_lowest": true, "mass_weighted_distortion_angstrom_root_u": 0.8, "from the edges of 4H-SiC, eV": {"over_valence": 1.16, "under_conduction": 1.98}, "from the edges of amorphous SiO₂, eV": {"over_valence": 3.65, "under_conduction": 3.82}, "at the fixed atoms of charge +2": {"vertical_level_eV": 1.56, "relaxation_energy_eV": 0.4}, "at the fixed atoms of charge +1": {"vertical_level_eV": 0.75, "relaxation_energy_eV": 0.41}, "eV in a cell of twice the area": 1.21}}, {"charges": "+1/0", "eV": {"HSE06": 2.48, "HISS": 2.95, "TASK": 2.17, "r²SCAN": 2.14}, "against 4H-SiC": {"in the gap": ["HSE06", "HISS", "TASK", "r²SCAN"]}, "in_HSE06": {"both_charges_can_be_the_lowest": true, "mass_weighted_distortion_angstrom_root_u": 1.2, "from the edges of 4H-SiC, eV": {"over_valence": 2.48, "under_conduction": 0.65}, "from the edges of amorphous SiO₂, eV": {"over_valence": 4.98, "under_conduction": 2.49}, "at the fixed atoms of charge +1": {"vertical_level_eV": 2.91, "relaxation_energy_eV": 0.43}, "at the fixed atoms of charge 0": {"vertical_level_eV": 1.78, "relaxation_energy_eV": 0.71}, "eV in a cell of twice the area": 2.53}}, {"charges": "0/−1", "eV": {"HSE06": 3.31, "HISS": 3.37, "TASK": 1.86, "r²SCAN": 2.22}, "against 4H-SiC": {"over the conduction edge": ["HSE06"], "in the gap": ["HISS", "TASK", "r²SCAN"]}, "in_HSE06": {"both_charges_can_be_the_lowest": false, "mass_weighted_distortion_angstrom_root_u": 15.7, "note": "The two charges differ in their bonds, so the distortion and any relaxation energy include that rebonding, which may have a barrier.", "from the edges of 4H-SiC, eV": {"over_valence": 3.31, "under_conduction": -0.18}, "from the edges of amorphous SiO₂, eV": {"over_valence": 5.81, "under_conduction": 1.66}, "at the fixed atoms of charge −1": {"vertical_level_eV": 1.12, "relaxation_energy_eV": 2.2}, "eV in a cell of twice the area": 3.28}}, {"charges": "0/−2", "eV": {"HSE06": 2.98, "HISS": 3.23, "TASK": 2.05, "r²SCAN": 2.25}, "against 4H-SiC": {"in the gap": ["HSE06", "HISS", "TASK", "r²SCAN"]}, "in_HSE06": {"both_charges_can_be_the_lowest": true, "mass_weighted_distortion_angstrom_root_u": 15.7, "note": "The two charges differ in their bonds, so the distortion and any relaxation energy include that rebonding, which may have a barrier.", "from the edges of 4H-SiC, eV": {"over_valence": 2.98, "under_conduction": 0.15}, "from the edges of amorphous SiO₂, eV": {"over_valence": 5.48, "under_conduction": 1.99}, "eV in a cell of twice the area": 2.96}}, {"charges": "−1/−2", "eV": {"HSE06": 2.65, "HISS": 3.08, "TASK": 2.23, "r²SCAN": 2.27}, "against 4H-SiC": {"in the gap": ["HSE06", "HISS", "TASK", "r²SCAN"]}, "in_HSE06": {"both_charges_can_be_the_lowest": false, "mass_weighted_distortion_angstrom_root_u": 1.0, "from the edges of 4H-SiC, eV": {"over_valence": 2.65, "under_conduction": 0.48}, "from the edges of amorphous SiO₂, eV": {"over_valence": 5.15, "under_conduction": 2.32}, "at the fixed atoms of charge −1": {"vertical_level_eV": 3.03, "relaxation_energy_eV": 0.38}, "at the fixed atoms of charge −2": {"vertical_level_eV": 2.27, "relaxation_energy_eV": 0.39}, "eV in a cell of twice the area": 2.63}}, {"charges": "−2/−3", "eV": {"HSE06": 3.17, "HISS": 3.65, "TASK": 2.81, "r²SCAN": 2.79}, "against 4H-SiC": {"over the conduction edge": ["HSE06", "r²SCAN"], "in the gap": ["HISS", "TASK"]}, "in_HSE06": {"both_charges_can_be_the_lowest": true, "mass_weighted_distortion_angstrom_root_u": 1.0, "from the edges of 4H-SiC, eV": {"over_valence": 3.17, "under_conduction": -0.04}, "from the edges of amorphous SiO₂, eV": {"over_valence": 5.67, "under_conduction": 1.8}, "at the fixed atoms of charge −2": {"vertical_level_eV": 3.6, "relaxation_energy_eV": 0.43}, "at the fixed atoms of charge −3": {"vertical_level_eV": 2.72, "relaxation_energy_eV": 0.45}, "eV in a cell of twice the area": 3.15}}], "U = E(q+1) + E(q−1) − 2E(q), in eV, by q": {"+1": {"HSE06": 1.33, "HISS": 1.6, "TASK": 1.28, "r²SCAN": 1.38}, "0": {"HSE06": 0.83, "HISS": 0.43, "TASK": -0.3, "r²SCAN": 0.08}, "−1": {"HSE06": -0.66, "HISS": -0.29, "TASK": 0.36, "r²SCAN": 0.04}, "−2": {"HSE06": 0.52, "HISS": 0.57, "TASK": 0.58, "r²SCAN": 0.52}, "−3": {"r²SCAN": 0.63}}, "charge_states": [{"charge": "+2", "formation_energy_eV": {"HSE06": 2.55, "HISS": 2.36, "r²SCAN": 3.43}, "in_HSE06": {"net_spin_moment_mu_B": 0, "atoms": [{"atom": "C20", "bonds_angstrom": {"C31": 1.508, "Si196": 1.902, "Si18": 1.978, "Si26": 2.009}, "bond_angles_degrees": [101.6, 102.4, 104.1, 106.1, 118.9, 122.0], "iao_charge": -0.79, "iao_charge_in_the_clean_stack": -1.12}, {"atom": "C52", "bonds_angstrom": {"C31": 1.477, "Si60": 1.951, "Si63": 1.956, "Si50": 1.978}, "bond_angles_degrees": [99.1, 104.2, 105.5, 105.8, 120.1, 120.3], "iao_charge": -0.72, "iao_charge_in_the_clean_stack": -1.06}, {"atom": "C24", "bonds_angstrom": {"C31": 1.506, "Si193": 1.911, "Si30": 1.966, "Si23": 1.969}, "bond_angles_degrees": [97.0, 101.3, 103.5, 116.1, 116.7, 122.6], "iao_charge": -0.78, "iao_charge_in_the_clean_stack": -1.11}, {"atom": "C31", "bonds_angstrom": {"C52": 1.477, "C24": 1.506, "C20": 1.508}, "bond_angles_degrees": [116.8, 120.4, 121.7], "iao_charge": 0.2, "iao_charge_in_the_clean_stack": -1.11}, {"atom": "Si14", "bonds_angstrom": {"O232": 1.61, "C28": 1.827, "O224": 1.828, "C16": 1.834}, "bond_angles_degrees": [102.9, 104.3, 107.1, 111.9, 114.4, 115.7], "iao_charge": 1.43, "iao_charge_in_the_clean_stack": 1.28}, {"atom": "Si21", "bonds_angstrom": {"O224": 1.866, "C22": 1.87, "C32": 1.872, "Si193": 2.415}, "bond_angles_degrees": [93.4, 97.4, 98.9, 109.0, 113.7, 144.0], "iao_charge": 0.86, "iao_charge_in_the_clean_stack": 1.28}, {"atom": "Si46", "bonds_angstrom": {"O224": 1.795, "C62": 1.838, "C48": 1.849, "C64": 1.856}, "bond_angles_degrees": [99.8, 108.2, 111.2, 111.6, 112.7, 112.8], "iao_charge": 1.22, "iao_charge_in_the_clean_stack": 1.07}, {"atom": "Si193", "bonds_angstrom": {"O256": 1.611, "O248": 1.619, "C24": 1.911, "Si21": 2.415}, "bond_angles_degrees": [88.9, 108.1, 110.4, 112.4, 112.7, 121.3], "iao_charge": 1.29, "iao_charge_in_the_clean_stack": 1.65}], "distances_across_the_defect_angstrom": {"C52–C31": 1.48, "C24–C31": 1.51, "C20–C31": 1.51, "C20–C24": 2.57, "C52–C24": 2.59, "C20–C52": 2.61}, "new_bonds_angstrom": {"Si14–O224": 1.83, "C20–C31": 1.51, "Si21–Si193": 2.41, "C24–C31": 1.51, "C31–C52": 1.48, "Si46–O224": 1.8}, "broken_bonds_angstrom": {"Si14–C31": 3.65, "Si21–C31": 3.46, "C31–Si46": 3.52, "Si193–O224": 3.27}, "largest_move_of_a_host_atom_angstrom": {"within 5 Å": 2.88, "beyond": 0.17}, "localised_orbitals": [{"eV": 1.42, "spin": "both", "filling": 0.0, "share_on_the_near_atoms": 0.78, "largest_shares": {"C31": 0.34, "C52": 0.07, "C20": 0.05, "C24": 0.05}}], "included_correction_for_periodic_images_eV": 0.43, "near_atoms_angstrom": {"C31": [0.02, -0.55, 0.09], "C20": [-1.25, -0.62, -0.72], "C24": [1.32, -0.63, -0.67], "C52": [0.0, -0.66, 1.56], "O224": [-0.07, 2.17, 0.03], "Si193": [1.42, 0.39, -2.28], "Si196": [-1.27, 0.16, -2.46], "Si21": [1.51, 2.4, -0.94], "Si60": [-1.54, -0.04, 2.58], "Si26": [-3.02, -0.01, 0.01], "Si63": [1.54, -0.05, 2.61], "Si30": [3.03, -0.05, 0.1], "Si46": [-0.02, 2.54, 1.78], "Si23": [1.53, -2.58, -0.84], "Si18": [-1.48, -2.56, -0.99], "Si50": [0.0, -2.63, 1.73], "Si14": [-1.61, 2.57, -0.88], "O232": [-1.43, 1.77, -2.27], "O248": [0.15, 0.07, -3.23], "C62": [-1.54, 1.86, 2.56], "C64": [1.51, 1.85, 2.58], "C32": [3.04, 1.85, -0.01], "C28": [-3.09, 1.89, -0.05], "O256": [2.83, 0.06, -2.99], "C22": [1.48, 4.27, -1.01], "C48": [-0.02, 4.39, 1.71], "C16": [-1.59, 4.4, -1.01]}}, "change of HSE06's formation energy in a cell of twice the area, eV": -0.07, "higher_forms_without_the_electronic_search": {"r²SCAN": [{"eV_higher": 1.02, "net_spin_moment_mu_B": 0, "new_bonds_angstrom": {"C20–C31": 1.52, "C24–C31": 1.52, "C31–C52": 1.49}, "broken_bonds_angstrom": {"Si14–C31": 3.71, "Si21–C31": 3.46, "C31–Si46": 3.45}}, {"eV_higher": 1.41, "net_spin_moment_mu_B": 0, "new_bonds_angstrom": {"C20–C52": 1.5, "C24–C52": 1.53, "C31–C52": 1.55}, "broken_bonds_angstrom": {"Si50–C52": 3.55, "C52–Si60": 3.5, "C52–Si63": 3.53}}, {"eV_higher": 1.55, "net_spin_moment_mu_B": 0, "new_bonds_angstrom": {"C20–C24": 1.5, "C24–C31": 1.55, "C24–C52": 1.5}, "broken_bonds_angstrom": {"Si23–C24": 3.61, "C24–Si30": 3.5, "C24–Si193": 3.41}}, {"eV_higher": 1.59, "net_spin_moment_mu_B": 0, "new_bonds_angstrom": {"C20–C24": 1.51, "C20–C31": 1.55, "C20–C52": 1.5}, "broken_bonds_angstrom": {"Si18–C20": 3.58, "C20–Si26": 3.59, "C20–Si196": 3.31}}]}}, {"charge": "+1", "formation_energy_eV": {"HSE06": 3.71, "HISS": 3.71, "r²SCAN": 4.2}, "in_HSE06": {"net_spin_moment_mu_B": 1, "atoms": [{"atom": "C20", "bonds_angstrom": {"C31": 1.547, "Si196": 1.875, "Si18": 1.921, "Si26": 1.971}, "bond_angles_degrees": [101.4, 101.8, 105.6, 107.8, 117.8, 121.4], "iao_charge": -0.81, "iao_charge_in_the_clean_stack": -1.12}, {"atom": "C52", "bonds_angstrom": {"C31": 1.529, "Si50": 1.903, "Si60": 1.917, "Si63": 1.92}, "bond_angles_degrees": [98.7, 104.4, 107.5, 107.7, 118.6, 118.9], "iao_charge": -0.76, "iao_charge_in_the_clean_stack": -1.06}, {"atom": "C24", "bonds_angstrom": {"C31": 1.545, "Si193": 1.883, "Si23": 1.91, "Si30": 1.933}, "bond_angles_degrees": [97.2, 100.8, 105.4, 114.6, 118.4, 121.3], "iao_charge": -0.81, "iao_charge_in_the_clean_stack": -1.11}, {"atom": "C31", "bonds_angstrom": {"C52": 1.529, "C24": 1.545, "C20": 1.547}, "bond_angles_degrees": [117.2, 120.3, 121.3], "iao_charge": -0.03, "iao_charge_in_the_clean_stack": -1.11}, {"atom": "Si14", "bonds_angstrom": {"O232": 1.61, "O224": 1.816, "C28": 1.83, "C16": 1.834}, "bond_angles_degrees": [103.8, 104.1, 107.1, 112.0, 114.2, 115.3], "iao_charge": 1.43, "iao_charge_in_the_clean_stack": 1.28}, {"atom": "Si21", "bonds_angstrom": {"O224": 1.866, "C22": 1.872, "C32": 1.878, "Si193": 2.415}, "bond_angles_degrees": [93.1, 96.6, 99.6, 108.5, 114.1, 144.7], "iao_charge": 0.84, "iao_charge_in_the_clean_stack": 1.28}, {"atom": "Si46", "bonds_angstrom": {"O224": 1.785, "C62": 1.841, "C48": 1.848, "C64": 1.86}, "bond_angles_degrees": [99.4, 108.7, 111.0, 112.4, 112.5, 112.5], "iao_charge": 1.22, "iao_charge_in_the_clean_stack": 1.07}, {"atom": "Si193", "bonds_angstrom": {"O256": 1.62, "O248": 1.622, "C24": 1.883, "Si21": 2.415}, "bond_angles_degrees": [90.4, 109.0, 110.8, 112.0, 112.6, 119.8], "iao_charge": 1.29, "iao_charge_in_the_clean_stack": 1.65}], "distances_across_the_defect_angstrom": {"C52–C31": 1.53, "C24–C31": 1.54, "C20–C31": 1.55, "C20–C24": 2.64, "C52–C24": 2.67, "C20–C52": 2.68}, "new_bonds_angstrom": {"Si14–O224": 1.82, "C20–C31": 1.55, "Si21–Si193": 2.42, "C24–C31": 1.54, "C31–C52": 1.53, "Si46–O224": 1.78}, "broken_bonds_angstrom": {"Si14–C31": 3.67, "Si21–C31": 3.46, "C31–Si46": 3.53, "Si193–O224": 3.29}, "largest_move_of_a_host_atom_angstrom": {"within 5 Å": 2.89, "beyond": 0.17}, "hirshfeld_spins": {"C31": 0.45}, "hyperfine_couplings_MHz": [{"atom": "C31", "isotope": "C-13", "isotropic": 98.6, "principal_values": [35.2, 35.3, 225.3]}, {"atom": "Si50", "isotope": "Si-29", "isotropic": -68.0, "principal_values": [-76.9, -64.2, -62.8]}, {"atom": "Si18", "isotope": "Si-29", "isotropic": -66.5, "principal_values": [-76.8, -62.0, -60.8]}, {"atom": "Si23", "isotope": "Si-29", "isotropic": -65.4, "principal_values": [-74.5, -61.7, -59.9]}], "localised_orbitals": [{"eV": 0.93, "spin": "up", "filling": 1.0, "share_on_the_near_atoms": 0.79, "largest_shares": {"C31": 0.36, "C52": 0.07, "C20": 0.06, "C24": 0.06}}, {"eV": 2.83, "spin": "down", "filling": 0.0, "share_on_the_near_atoms": 0.69, "largest_shares": {"C31": 0.29, "C52": 0.04}}], "included_correction_for_periodic_images_eV": 0.11, "near_atoms_angstrom": {"C31": [0.02, -0.56, 0.08], "C20": [-1.28, -0.63, -0.74], "C24": [1.36, -0.66, -0.69], "C52": [0.01, -0.69, 1.61], "O224": [-0.08, 2.2, 0.03], "Si193": [1.43, 0.38, -2.26], "Si196": [-1.28, 0.16, -2.44], "Si21": [1.51, 2.4, -0.94], "Si60": [-1.51, -0.04, 2.58], "Si26": [-3.0, -0.01, -0.01], "Si63": [1.52, -0.05, 2.6], "Si30": [3.02, -0.05, 0.09], "Si18": [-1.48, -2.53, -0.98], "Si46": [-0.02, 2.54, 1.77], "Si23": [1.54, -2.56, -0.84], "Si50": [0.0, -2.59, 1.73], "Si14": [-1.61, 2.58, -0.88], "O248": [0.15, 0.08, -3.21], "O232": [-1.44, 1.79, -2.27], "C62": [-1.54, 1.86, 2.56], "C64": [1.51, 1.86, 2.58], "C32": [3.04, 1.85, -0.01], "C28": [-3.09, 1.9, -0.05], "O256": [2.83, 0.08, -3.02], "C22": [1.48, 4.27, -1.0], "C48": [-0.02, 4.39, 1.72], "C16": [-1.59, 4.41, -1.01]}}, "change of HSE06's formation energy in a cell of twice the area, eV": -0.02, "higher_forms_without_the_electronic_search": {"r²SCAN": [{"eV_higher": 0.98, "net_spin_moment_mu_B": 1, "new_bonds_angstrom": {"C20–C31": 1.56, "C24–C31": 1.56, "C31–C52": 1.55}, "broken_bonds_angstrom": {"Si14–C31": 3.68, "Si21–C31": 3.42, "C31–Si46": 3.4}}, {"eV_higher": 1.48, "net_spin_moment_mu_B": 1, "new_bonds_angstrom": {"C20–C52": 1.57, "C24–C52": 1.58, "C31–C52": 1.58}, "broken_bonds_angstrom": {"Si50–C52": 3.49, "C52–Si60": 3.42, "C52–Si63": 3.45}}, {"eV_higher": 1.54, "net_spin_moment_mu_B": 1, "new_bonds_angstrom": {"C20–C24": 1.57, "C20–C31": 1.58, "C20–C52": 1.55}, "broken_bonds_angstrom": {"Si18–C20": 3.52, "C20–Si26": 3.57, "C20–Si196": 3.25}}, {"eV_higher": 3.49, "net_spin_moment_mu_B": 1}]}}, {"charge": "0", "formation_energy_eV": {"HSE06": 6.19, "HISS": 6.66, "r²SCAN": 6.34}, "in_HSE06": {"net_spin_moment_mu_B": 0, "atoms": [{"atom": "C20", "bonds_angstrom": {"C31": 1.577, "Si196": 1.855, "Si18": 1.88, "Si26": 1.939}, "bond_angles_degrees": [91.1, 102.3, 107.1, 109.0, 120.6, 124.6], "iao_charge": -0.84, "iao_charge_in_the_clean_stack": -1.12}, {"atom": "C52", "bonds_angstrom": {"C31": 1.567, "Si50": 1.858, "Si60": 1.885, "Si63": 1.887}, "bond_angles_degrees": [86.6, 105.4, 109.4, 109.5, 121.4, 121.9], "iao_charge": -0.8, "iao_charge_in_the_clean_stack": -1.06}, {"atom": "C24", "bonds_angstrom": {"C31": 1.571, "Si193": 1.859, "Si23": 1.872, "Si30": 1.902}, "bond_angles_degrees": [90.2, 97.8, 107.2, 118.9, 119.8, 124.2], "iao_charge": -0.83, "iao_charge_in_the_clean_stack": -1.11}, {"atom": "C31", "bonds_angstrom": {"C52": 1.567, "C24": 1.571, "C20": 1.577}, "bond_angles_degrees": [117.6, 120.0, 120.2], "iao_charge": -0.28, "iao_charge_in_the_clean_stack": -1.11}, {"atom": "Si14", "bonds_angstrom": {"O232": 1.61, "O224": 1.816, "C28": 1.833, "C16": 1.836}, "bond_angles_degrees": [104.2, 104.5, 107.3, 111.8, 113.8, 114.9], "iao_charge": 1.43, "iao_charge_in_the_clean_stack": 1.28}, {"atom": "Si21", "bonds_angstrom": {"O224": 1.871, "C22": 1.874, "C32": 1.88, "Si193": 2.411}, "bond_angles_degrees": [93.1, 96.8, 99.2, 108.2, 114.0, 145.2], "iao_charge": 0.83, "iao_charge_in_the_clean_stack": 1.28}, {"atom": "Si46", "bonds_angstrom": {"O224": 1.78, "C62": 1.844, "C48": 1.848, "C64": 1.863}, "bond_angles_degrees": [100.0, 108.7, 111.2, 112.0, 112.0, 112.4], "iao_charge": 1.22, "iao_charge_in_the_clean_stack": 1.07}, {"atom": "Si193", "bonds_angstrom": {"O248": 1.625, "O256": 1.628, "C24": 1.859, "Si21": 2.411}, "bond_angles_degrees": [90.9, 109.8, 111.1, 111.4, 112.6, 119.1], "iao_charge": 1.28, "iao_charge_in_the_clean_stack": 1.65}], "distances_across_the_defect_angstrom": {"C52–C31": 1.57, "C24–C31": 1.57, "C20–C31": 1.58, "C20–C24": 2.69, "C52–C24": 2.72, "C20–C52": 2.73}, "new_bonds_angstrom": {"Si14–O224": 1.82, "C20–C31": 1.58, "Si21–Si193": 2.41, "C24–C31": 1.57, "C31–C52": 1.57, "Si46–O224": 1.78}, "broken_bonds_angstrom": {"Si14–C31": 3.87, "Si21–C31": 3.66, "C31–Si46": 3.74, "Si193–O224": 3.28}, "largest_move_of_a_host_atom_angstrom": {"within 5 Å": 2.89, "beyond": 0.18}, "localised_orbitals": [{"eV": 1.9, "spin": "both", "filling": 1.0, "share_on_the_near_atoms": 0.73, "largest_shares": {"C31": 0.34, "C52": 0.06, "C24": 0.05}}], "included_correction_for_periodic_images_eV": 0.0, "near_atoms_angstrom": {"C31": [0.03, -0.8, 0.08], "C20": [-1.31, -0.64, -0.75], "C24": [1.39, -0.66, -0.7], "C52": [0.01, -0.68, 1.64], "O224": [-0.08, 2.18, 0.03], "Si193": [1.44, 0.37, -2.24], "Si196": [-1.29, 0.16, -2.42], "Si60": [-1.5, -0.04, 2.57], "Si21": [1.51, 2.39, -0.93], "Si26": [-2.99, -0.02, -0.01], "Si63": [1.5, -0.05, 2.6], "Si30": [3.01, -0.05, 0.08], "Si50": [0.0, -2.54, 1.67], "Si18": [-1.45, -2.5, -0.96], "Si23": [1.5, -2.53, -0.82], "Si46": [-0.02, 2.54, 1.77], "Si14": [-1.6, 2.57, -0.88], "O248": [0.15, 0.08, -3.19], "O232": [-1.45, 1.8, -2.28], "C64": [1.52, 1.87, 2.58], "C62": [-1.54, 1.87, 2.57], "C32": [3.05, 1.86, 0.0], "C28": [-3.09, 1.9, -0.04], "O256": [2.83, 0.09, -3.04], "C22": [1.48, 4.27, -0.99], "C48": [-0.02, 4.39, 1.72], "C16": [-1.59, 4.41, -1.0]}}, "change of HSE06's formation energy in a cell of twice the area, eV": 0.03, "higher_forms_without_the_electronic_search": {"HSE06": [{"eV_higher": 0.3, "net_spin_moment_mu_B": 2, "new_bonds_angstrom": {"Si14–O224": 1.67, "C20–C31": 1.55, "Si21–Si193": 2.37, "C24–C31": 1.54, "C31–C52": 1.53, "Si46–O224": 1.67}, "broken_bonds_angstrom": {"Si14–C31": 3.64, "Si21–C31": 3.83, "Si21–O224": 2.62, "C31–Si46": 3.5, "Si193–O224": 3.44}}], "r²SCAN": [{"eV_higher": 0.14, "net_spin_moment_mu_B": 2, "new_bonds_angstrom": {"Si14–O224": 1.67, "C20–C31": 1.55, "Si21–Si193": 2.37, "C24–C31": 1.55, "C31–C52": 1.54, "Si46–O224": 1.67}, "broken_bonds_angstrom": {"Si14–C31": 3.63, "Si21–C31": 3.83, "Si21–O224": 2.64, "C31–Si46": 3.49, "Si193–O224": 3.46}}, {"eV_higher": 0.25, "net_spin_moment_mu_B": 2, "new_bonds_angstrom": {"C20–C31": 1.57, "Si21–Si46": 2.51, "C24–C31": 1.56, "C31–C52": 1.55}, "broken_bonds_angstrom": {"Si14–C31": 3.6, "Si21–C31": 3.36, "C31–Si46": 3.35}}, {"eV_higher": 0.81, "net_spin_moment_mu_B": 0, "new_bonds_angstrom": {"C20–C31": 1.55, "Si21–Si46": 2.47, "C24–C31": 1.56, "C31–C52": 1.54}, "broken_bonds_angstrom": {"Si14–C31": 3.48, "Si21–C31": 3.4, "C31–Si46": 3.34}}, {"eV_higher": 0.98, "net_spin_moment_mu_B": 0, "new_bonds_angstrom": {"Si18–Si196": 2.5, "C20–C24": 1.57, "C20–C31": 1.56, "C20–C52": 1.54}, "broken_bonds_angstrom": {"Si18–C20": 3.47, "C20–Si26": 3.42, "C20–Si196": 3.22}}, {"eV_higher": 1.29, "net_spin_moment_mu_B": 2}, {"eV_higher": 2.33, "net_spin_moment_mu_B": 0}]}}, {"charge": "−1", "formation_energy_eV": {"HSE06": 9.5, "HISS": 10.03, "r²SCAN": 8.57}, "in_HSE06": {"net_spin_moment_mu_B": 3, "atoms": [{"atom": "C20", "bonds_angstrom": {"Si196": 1.828, "Si18": 1.841, "Si26": 1.851}, "bond_angles_degrees": [112.3, 114.4, 114.6], "iao_charge": -0.96, "iao_charge_in_the_clean_stack": -1.12}, {"atom": "C52", "bonds_angstrom": {"Si60": 1.83, "Si63": 1.832, "Si50": 1.838}, "bond_angles_degrees": [113.5, 114.0, 114.1], "iao_charge": -0.93, "iao_charge_in_the_clean_stack": -1.06}, {"atom": "C24", "bonds_angstrom": {"Si193": 1.834, "Si23": 1.839, "Si30": 1.839}, "bond_angles_degrees": [109.5, 112.3, 123.0], "iao_charge": -0.96, "iao_charge_in_the_clean_stack": -1.11}, {"atom": "C31", "bonds_angstrom": {"Si46": 1.817, "Si21": 1.822, "Si14": 1.839}, "bond_angles_degrees": [111.7, 115.1, 116.0], "iao_charge": -0.96, "iao_charge_in_the_clean_stack": -1.11}], "distances_across_the_defect_angstrom": {"C20–C24": 3.23, "C20–C31": 3.25, "C20–C52": 3.25, "C52–C24": 3.28, "C52–C31": 3.32, "C24–C31": 3.35}, "largest_move_of_a_host_atom_angstrom": {"within 5 Å": 0.16, "beyond": 0.03}, "hirshfeld_spins": {"C20": 0.51, "C24": 0.51, "C31": 0.49, "C52": 0.47}, "hyperfine_couplings_MHz": [{"atom": "C20", "isotope": "C-13", "isotropic": 50.9, "principal_values": [32.6, 32.6, 87.6]}, {"atom": "C52", "isotope": "C-13", "isotropic": 48.6, "principal_values": [31.6, 31.7, 82.7]}, {"atom": "C24", "isotope": "C-13", "isotropic": 43.8, "principal_values": [25.3, 25.3, 80.8]}, {"atom": "C31", "isotope": "C-13", "isotropic": 45.2, "principal_values": [27.4, 27.5, 80.8]}], "localised_orbitals": [{"eV": 0.53, "spin": "up", "filling": 1.0, "share_on_the_near_atoms": 0.67, "largest_shares": {"C20": 0.23, "C31": 0.2, "C24": 0.1, "C52": 0.04}}, {"eV": 0.63, "spin": "up", "filling": 1.0, "share_on_the_near_atoms": 0.62, "largest_shares": {"C52": 0.29, "C31": 0.18}}, {"eV": 0.71, "spin": "up", "filling": 1.0, "share_on_the_near_atoms": 0.58, "largest_shares": {"C24": 0.23, "C20": 0.14, "C52": 0.08, "C8": 0.06}}, {"eV": 0.87, "spin": "down", "filling": 1.0, "share_on_the_near_atoms": 0.69, "largest_shares": {"C52": 0.16, "C20": 0.14, "C31": 0.13, "C24": 0.12}}, {"eV": 2.93, "spin": "down", "filling": 0.0, "share_on_the_near_atoms": 0.75, "largest_shares": {"C31": 0.3, "C52": 0.27}}, {"eV": 2.99, "spin": "down", "filling": 0.0, "share_on_the_near_atoms": 0.76, "largest_shares": {"C24": 0.28, "C52": 0.12, "C31": 0.1, "C20": 0.09}}, {"eV": 3.16, "spin": "down", "filling": 0.0, "share_on_the_near_atoms": 0.77, "largest_shares": {"C20": 0.35, "C24": 0.18}}], "included_correction_for_periodic_images_eV": 0.11, "near_atoms_angstrom": {"C20": [-1.58, -0.66, -0.96], "C52": [0.0, -0.69, 1.88], "C24": [1.65, -0.68, -0.97], "C31": [-0.04, 2.04, -0.02], "Si196": [-1.35, 0.16, -2.58], "Si193": [1.52, 0.24, -2.54], "Si60": [-1.53, -0.01, 2.6], "Si21": [1.52, 2.48, -0.85], "Si63": [1.53, -0.01, 2.63], "Si30": [3.04, -0.01, 0.03], "Si46": [-0.02, 2.49, 1.74], "Si26": [-3.05, 0.01, -0.05], "Si50": [0.0, -2.52, 1.71], "Si18": [-1.48, -2.49, -1.01], "Si23": [1.54, -2.52, -0.87], "Si14": [-1.57, 2.49, -0.94], "O224": [1.54, 1.86, -2.35]}}, "change of HSE06's formation energy in a cell of twice the area, eV": -0.01, "higher_forms_without_the_electronic_search": {"HSE06": [{"eV_higher": 0.19, "net_spin_moment_mu_B": 1}], "r²SCAN": [{"eV_higher": 0.16, "net_spin_moment_mu_B": 1}, {"eV_higher": 0.33, "net_spin_moment_mu_B": 1, "new_bonds_angstrom": {"C20–C31": 1.56, "Si21–Si46": 2.39, "C24–C31": 1.56, "C31–C52": 1.54}, "broken_bonds_angstrom": {"Si14–C31": 3.53, "Si21–C31": 3.41, "C31–Si46": 3.24}}, {"eV_higher": 0.48, "net_spin_moment_mu_B": 1, "new_bonds_angstrom": {"Si14–O224": 1.66, "C20–C31": 1.56, "Si21–Si193": 2.37, "C24–C31": 1.54, "C31–C52": 1.54, "Si46–O224": 1.66}, "broken_bonds_angstrom": {"Si14–C31": 3.63, "Si21–C31": 4.05, "Si21–O224": 2.93, "C31–Si46": 3.49, "Si193–O224": 3.45}}, {"eV_higher": 1.74, "net_spin_moment_mu_B": 3, "new_bonds_angstrom": {"C20–C24": 1.56, "C20–C31": 1.58, "C20–C52": 1.56}, "broken_bonds_angstrom": {"Si18–C20": 3.43, "C20–Si26": 3.41, "C20–Si196": 3.19}}]}}, {"charge": "−2", "formation_energy_eV": {"HSE06": 12.15, "HISS": 13.11, "r²SCAN": 10.83}, "in_HSE06": {"net_spin_moment_mu_B": 2, "atoms": [{"atom": "C20", "bonds_angstrom": {"Si196": 1.826, "Si18": 1.84, "Si26": 1.849}, "bond_angles_degrees": [112.7, 115.2, 116.6], "iao_charge": -0.91, "iao_charge_in_the_clean_stack": -1.12}, {"atom": "C52", "bonds_angstrom": {"Si50": 1.789, "Si63": 1.794, "Si60": 1.795}, "bond_angles_degrees": [112.1, 113.6, 113.8], "iao_charge": -1.15, "iao_charge_in_the_clean_stack": -1.06}, {"atom": "C24", "bonds_angstrom": {"Si193": 1.834, "Si30": 1.839, "Si23": 1.839}, "bond_angles_degrees": [109.7, 112.7, 125.1], "iao_charge": -0.91, "iao_charge_in_the_clean_stack": -1.11}, {"atom": "C31", "bonds_angstrom": {"Si21": 1.78, "Si14": 1.79, "Si46": 1.79}, "bond_angles_degrees": [109.9, 114.4, 114.6], "iao_charge": -1.2, "iao_charge_in_the_clean_stack": -1.11}], "distances_across_the_defect_angstrom": {"C20–C31": 3.22, "C20–C52": 3.26, "C20–C24": 3.29, "C52–C24": 3.29, "C52–C31": 3.31, "C24–C31": 3.33}, "largest_move_of_a_host_atom_angstrom": {"within 5 Å": 0.19, "beyond": 0.05}, "hirshfeld_spins": {"C20": 0.56, "C24": 0.56, "C52": 0.1, "C31": 0.1}, "hyperfine_couplings_MHz": [{"atom": "C20", "isotope": "C-13", "isotropic": 71.7, "principal_values": [40.5, 41.5, 133.2]}, {"atom": "C24", "isotope": "C-13", "isotropic": 61.8, "principal_values": [30.6, 31.4, 123.3]}, {"atom": "C52", "isotope": "C-13", "isotropic": 24.2, "principal_values": [18.4, 19.0, 35.1]}, {"atom": "C31", "isotope": "C-13", "isotropic": 21.7, "principal_values": [15.8, 16.5, 32.7]}], "localised_orbitals": [{"eV": 1.13, "spin": "down", "filling": 1.0, "share_on_the_near_atoms": 0.66, "largest_shares": {"C52": 0.2, "C31": 0.18, "C20": 0.08, "C24": 0.07}}, {"eV": 1.68, "spin": "up", "filling": 1.0, "share_on_the_near_atoms": 0.72, "largest_shares": {"C52": 0.23, "C31": 0.21, "C20": 0.09, "C24": 0.07}}, {"eV": 2.08, "spin": "up", "filling": 1.0, "share_on_the_near_atoms": 0.74, "largest_shares": {"C31": 0.31, "C52": 0.28}}, {"eV": 2.45, "spin": "down", "filling": 1.0, "share_on_the_near_atoms": 0.75, "largest_shares": {"C31": 0.3, "C52": 0.29}}, {"eV": 3.4, "spin": "down", "filling": 0.0, "share_on_the_near_atoms": 0.77, "largest_shares": {"C24": 0.28, "C20": 0.17, "C52": 0.08, "C31": 0.08}}, {"eV": 3.75, "spin": "down", "filling": 0.0, "share_on_the_near_atoms": 0.76, "largest_shares": {"C20": 0.34, "C24": 0.23}}], "included_correction_for_periodic_images_eV": 0.4, "near_atoms_angstrom": {"C52": [0.01, -0.71, 1.85], "C20": [-1.61, -0.66, -0.98], "C31": [-0.05, 2.0, -0.05], "C24": [1.67, -0.69, -0.99], "Si196": [-1.35, 0.19, -2.58], "Si193": [1.52, 0.27, -2.54], "Si60": [-1.49, -0.03, 2.58], "Si46": [-0.02, 2.47, 1.68], "Si63": [1.49, -0.04, 2.61], "Si21": [1.47, 2.49, -0.83], "Si30": [3.04, 0.0, 0.04], "Si50": [0.0, -2.49, 1.73], "Si26": [-3.05, 0.02, -0.04], "Si14": [-1.53, 2.49, -0.92], "Si18": [-1.48, -2.5, -1.0], "Si23": [1.54, -2.52, -0.86], "O224": [1.56, 1.89, -2.36]}}, "change of HSE06's formation energy in a cell of twice the area, eV": -0.03, "higher_forms_without_the_electronic_search": {"r²SCAN": [{"eV_higher": 0.6, "net_spin_moment_mu_B": 0}, {"eV_higher": 0.96, "net_spin_moment_mu_B": 0, "new_bonds_angstrom": {"Si14–Si46": 2.54, "C20–C31": 1.61, "Si21–Si46": 2.35, "C24–C31": 1.61, "C31–C52": 1.57}, "broken_bonds_angstrom": {"Si14–C31": 3.39, "Si21–C31": 3.28, "C31–Si46": 2.96}}, {"eV_higher": 1.65, "net_spin_moment_mu_B": 0, "new_bonds_angstrom": {"C20–O264": 1.5, "C31–Si196": 2.12}, "broken_bonds_angstrom": {"Si196–O264": 2.59}}]}}, {"charge": "−3", "formation_energy_eV": {"HSE06": 15.33, "HISS": 16.76, "r²SCAN": 13.62}, "in_HSE06": {"net_spin_moment_mu_B": 1, "atoms": [{"atom": "C20", "bonds_angstrom": {"Si196": 1.827, "Si18": 1.837, "Si26": 1.847}, "bond_angles_degrees": [113.6, 115.7, 116.4], "iao_charge": -0.89, "iao_charge_in_the_clean_stack": -1.12}, {"atom": "C52", "bonds_angstrom": {"Si60": 1.772, "Si63": 1.78, "Si50": 1.783}, "bond_angles_degrees": [113.5, 113.7, 115.1], "iao_charge": -1.18, "iao_charge_in_the_clean_stack": -1.06}, {"atom": "C24", "bonds_angstrom": {"Si193": 1.776, "Si23": 1.779, "Si30": 1.79}, "bond_angles_degrees": [108.7, 111.4, 124.3], "iao_charge": -1.23, "iao_charge_in_the_clean_stack": -1.11}, {"atom": "C31", "bonds_angstrom": {"Si46": 1.768, "Si14": 1.773, "Si21": 1.781}, "bond_angles_degrees": [110.7, 114.3, 115.7], "iao_charge": -1.23, "iao_charge_in_the_clean_stack": -1.11}], "distances_across_the_defect_angstrom": {"C20–C31": 3.24, "C20–C24": 3.25, "C20–C52": 3.29, "C52–C24": 3.32, "C52–C31": 3.33, "C24–C31": 3.35}, "largest_move_of_a_host_atom_angstrom": {"within 5 Å": 0.17, "beyond": 0.06}, "hirshfeld_spins": {"C20": 0.56}, "hyperfine_couplings_MHz": [{"atom": "C20", "isotope": "C-13", "isotropic": 142.1, "principal_values": [79.2, 79.5, 267.6]}, {"atom": "Si196", "isotope": "Si-29", "isotropic": 33.9, "principal_values": [31.3, 34.4, 36.1]}, {"atom": "Si26", "isotope": "Si-29", "isotropic": 33.5, "principal_values": [32.0, 33.0, 35.6]}, {"atom": "Si18", "isotope": "Si-29", "isotropic": 31.4, "principal_values": [29.9, 30.8, 33.5]}], "localised_orbitals": [{"eV": 2.78, "spin": "up", "filling": 1.0, "share_on_the_near_atoms": 0.75, "largest_shares": {"C52": 0.3, "C31": 0.28}}, {"eV": 2.82, "spin": "up", "filling": 1.0, "share_on_the_near_atoms": 0.75, "largest_shares": {"C24": 0.41, "C31": 0.13}}, {"eV": 2.88, "spin": "down", "filling": 1.0, "share_on_the_near_atoms": 0.75, "largest_shares": {"C52": 0.36, "C31": 0.16, "C24": 0.07}}, {"eV": 2.94, "spin": "down", "filling": 1.0, "share_on_the_near_atoms": 0.76, "largest_shares": {"C24": 0.35, "C31": 0.23}}, {"eV": 4.19, "spin": "down", "filling": 0.0, "share_on_the_near_atoms": 0.72, "largest_shares": {"C20": 0.47}}], "included_correction_for_periodic_images_eV": 0.92, "near_atoms_angstrom": {"C20": [-1.61, -0.66, -0.99], "C52": [-0.01, -0.7, 1.89], "C31": [-0.07, 2.02, -0.02], "C24": [1.64, -0.69, -0.99], "Si196": [-1.32, 0.19, -2.58], "Si193": [1.54, 0.22, -2.51], "Si21": [1.46, 2.46, -0.83], "Si63": [1.48, -0.04, 2.6], "Si60": [-1.49, -0.03, 2.59], "Si30": [2.99, -0.04, -0.01], "Si46": [-0.03, 2.48, 1.68], "Si50": [0.0, -2.48, 1.72], "Si26": [-3.04, 0.02, -0.04], "Si23": [1.56, -2.47, -0.88], "Si18": [-1.47, -2.49, -1.0], "Si14": [-1.53, 2.49, -0.91], "O224": [1.56, 1.86, -2.35]}}, "change of HSE06's formation energy in a cell of twice the area, eV": -0.05}], "to_add_to_HSE06's_formation_energies_eV": {"with Si from 4H-SiC that is in equilibrium with the element C": -0.55}, "HSE06's levels beyond that range, without the electronic search, eV": {"−3/−4": 3.83}, "charges_tried_and_not_held": {"r²SCAN": {"+4": "a hole lay in the stack's own filled states, wholly or in part"}}, "agreement_of_the_functionals": {"formation_energies_of_one_sign": "6 of 6"}, "run_times": ["r²SCAN relaxation in our DFT code, 44 runs (264 to 265 atoms): 40 to 942 s each on 16 vCPUs (AMD EPYC, AMD EPYC 9755, Intel Xeon, Intel Xeon 6975P-C).", "search of the defect's forms with the learned potential PET-MAD, 2 runs (264 atoms): 508 to 603 s each on 16 vCPUs (Intel Xeon).", "r²SCAN single point with a search for lower states in our DFT code, 8 runs (264 to 265 atoms): 95 to 435 s each on 16 vCPUs (AMD EPYC, Intel Xeon, Intel Xeon 6975P-C).", "r²SCAN rough single points on the proposed forms in our DFT code, 5 runs (264 atoms): 40 to 547 s each on 16 vCPUs (AMD EPYC, Intel Xeon).", "relaxations with a learned potential, and not DFT, 14 runs (264 atoms): 7 to 21 s each on one shared H100.", "HSE06 relaxation in our DFT code, 11 runs (264 to 265 atoms): 205 to 830 s each on 16 vCPUs (AMD EPYC, AMD EPYC 9755, Intel Xeon).", "HSE06 single point with a search for lower states in our DFT code (265 atoms): 29 s on one H200.", "HSE06 single point with a search for lower states in our DFT code, 15 runs (264 atoms): 429 to 3,896 s each on 32 vCPUs (AMD EPYC, Intel Xeon).", "HISS single point with a search for lower states in our DFT code, 6 runs (264 atoms): 479 to 1,939 s each on 32 vCPUs (AMD EPYC, Intel Xeon).", "HISS single point with a search for lower states in our DFT code (265 atoms): 60 s on one H100.", "TASK single point with a search for lower states in our DFT code, 7 runs (264 to 265 atoms): 78 to 1,501 s each on 16 vCPUs (AMD EPYC, Intel Xeon).", "HSE06 relaxation in our DFT code, 5 runs (529 to 530 atoms): 26 to 59 s each on one H100.", "HSE06 relaxation in our DFT code, 2 runs (529 atoms): 609 to 1,338 s each on 32 vCPUs (AMD EPYC, Intel Xeon)."]}